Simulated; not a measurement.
{"formula": "EuFe4P12", "space_group": "Im-3", "property": "Bader charges", "method": {"name": "r²SCAN, with Bader's analysis of the density", "program": "our DFT code", "known_error": "In our tests on over 100 crystals, our DFT code's and VASP's mean charges of an element differed by 0.01 e in the median, and by about 0.3 e at most, in perchlorates, where our DFT code's match a calculation with all the electrons."}, "notes": ["A Bader charge is not an oxidation state: in a salt it's usually smaller, and in an alloy it also counts how the atoms share the space.", "Our own script averages the atoms' charges, and gives any maximum of the density on a bond between two like atoms of a non-metal or metalloid to those atoms.", "Electrons between the atoms, as in an electride, count as an atom's unless the density has a maximum there.", "The remaining notes are on the crystal's structure and ground state.", "r²SCAN puts Eu's filled 4f levels too high, which narrows the gap of a compound of divalent Eu or closes it, and its volume can be 5% too small.", "r²SCAN can give a metal moments that are too large, or that the real one lacks, and can choose the wrong order."], "values": {"mean_charges_e": {"Eu": 1.45, "Fe": 0.32, "P": -0.23}, "mean_basin_volumes_Å3": {"Eu": 16.0, "Fe": 10.0, "P": 15.0}}, "structure": {"cell": {"a": 7.79}, "sites": [["Eu", "2a", 0, 0, 0], ["Fe", "8c", 0.25, 0.25, 0.25], ["P", "24g", 0, 0.1496, 0.3527]], "relaxed_in": "r²SCAN", "starting_structure": "a calculated one from the Materials Project"}, "ground_state": {"method": "r²SCAN", "program": "our DFT code", "energy_above_hull_meV_per_atom": 0, "magnetic_order": "ferrimagnetic"}, "run_times": {"this_property": ["Our DFT code, r²SCAN single point with Bader charges (17 atoms, 8×8×8 k-mesh, spin-polarised): 31 s on 16 vCPUs (AMD EPYC)."]}}